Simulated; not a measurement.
{"material": "amorphous As₂₆Ge₂₆Ga₁₇Se₃₁", "family": "selector and phase-change alloys", "design": {"base": "As", "second": "Se", "second_percent": 31, "third": "Ga", "third_percent": 17, "fourth": "Ge", "fourth_percent": 26}, "nominal_atomic_percent": {"As": 26.0, "Ga": 17.0, "Ge": 26.0, "Se": 31.0}, "method": "A learned potential (a NEP) cooled 6 melts of about 100 atoms (starting temperature 1200 K) at 0.7 K/ps, under 0.3 GPa, and another, PET-MAD, annealed them. r²SCAN+rVV10 then relaxed each glass's atoms and volume at 0 K. The melts were cooled under a load, which was chosen to bring six trial glasses near their measured densities. So fast a quench leaves more disorder than a real glass has, and the composition may really crystallise or unmix. The cells were relaxed in r²SCAN+rVV10 at one k-point, without spin, first by VASP and then more tightly by our DFT code, which moved a cell's atoms by up to 1.33 Å. The density, the neighbours, the spectrum and HSE06's levels are our DFT code's, of the cells as it left them. The moduli, the formation energy and any dielectric constant are VASP's, of the cells as VASP had left them. A cell counts as relaxed if no force is over 0.15 eV/Å. A learned potential proposes how the ions follow a strain or a field, and directions in which it slides are pinned. That can leave one cell's modulus a fifth too high. The moduli are Voigt's averages, an upper bound. Neighbours are counted within 0.4 Å of the sum of their covalent radii but not across four-membered rings, and their means are over the atoms. The mean bond length averages each kind of bond's median. The formation energy is from the elements' crystals and molecules, whose runs had their own cutoff and k-meshes, with no correction. The electrons' responses are plain r²SCAN's. The spectrum is our DFT code's, of independent electrons on a 2×2×2 mesh, with the empty bands raised by HSE06's shift. Tauc's line is fitted where α is 100,000 to 400,000 per cm. The index is at 1550 nm, from that spectrum alone. The index leaves out the defects' absorption, below the Tauc gap or under 0.25 eV in r²SCAN. From that cut up to the foot of the range of Tauc's fit, or to 0.2 eV above the cut if that is higher, ε₂ is capped by a curve of Tauc's form, (1 − cut/E)², which is scaled to meet the spectrum there, so that ε₂ falls to zero with no step. That shape is a choice. The index's standard error holds the cut and the cap still. A nearly gapless cell's index can be a fifth from the others'. In plain r²SCAN the mean gap of the cells is 0.50 eV at Γ, but 0.26 eV on the spectrum's mesh, so a gap at Γ can overstate a cell's band gap.", "check_against_measurements": {"summary": "Against measurements on chalcogenide films and glasses, this method's mean error, and its root-mean-square error in a change, were: density 3% low and 4% (32 cases, and 1 with no value); Young's modulus 14% low and 20% (32 cases); index 7% high and 11% (18 cases); dielectric constant κ 4% high and 24% (8 cases, and 2 with no value); Tauc gap 22% low and 29% (27 cases). Over amorphous materials of all sorts, they were 1% high and 2% for 50 bond lengths, and 1% high and 13% for 53 coordination numbers. Between like materials the Tauc gap did no better than predicting no change. There were too few cases to judge dielectric constant κ. No formation energy or thermal conductivity was compared. The check didn't have the cap on the spectrum, or our DFT code's relaxation, spectra and levels, so the errors with those are untested.", "properties": {"density": {"bar": "met", "least_change_taken_as_resolved": "10%"}, "Young's modulus": {"bar": "missed, with an error in a change of 20%, against a bar of 13% and 44% for predicting no change", "least_change_taken_as_resolved": "22%"}, "refractive index": {"bar": "missed, with an error in a change of 11%, against a bar of 3.5% and 22% for predicting no change", "least_change_taken_as_resolved": "13%"}, "mean bond length": {"bar": "missed, with an error in a change of 2.7% among films, against a bar of 2% and 22% for predicting no change", "least_change_taken_as_resolved": "4%"}, "mean coordination number": {"bar": "missed, with an error in a change of 13% (15% among films), against a bar of 10% and 69% for predicting no change", "least_change_taken_as_resolved": "17%"}}, "failed": {"Tauc gap, between like materials": "an error in a change of 29%, against a bar of 9% and 24% for predicting no change"}}, "density_g_per_cm3": {"mean": 4.924, "standard_error": 0.021, "cells": 6}, "youngs_modulus_gpa": null, "refractive_index": {"mean": 3.608, "standard_error": 0.032, "cells": 6}, "tauc_gap_ev": {"mean": 0.762, "standard_error": 0.087, "cells": 6}, "mean_coordination": {"mean": 3.297, "standard_error": 0.017, "cells": 6}, "mean_bond_length_angstrom": {"mean": 2.466, "standard_error": 0.004, "cells": 6}, "formation_energy_ev_per_atom": {"mean": -0.178, "standard_error": 0.004, "cells": 6}, "reuss_lower_bound_on_youngs_modulus_gpa": null, "neighbours": {"As": {"As": {"number": 1.013, "median_distance_angstrom": 2.477}, "Ga": {"number": 0.526, "median_distance_angstrom": 2.469}, "Ge": {"number": 1.667, "median_distance_angstrom": 2.485}, "Se": {"number": 0.077, "median_distance_angstrom": 2.426}}, "Ga": {"As": {"number": 0.804, "median_distance_angstrom": 2.469}, "Ge": {"number": 0.324, "median_distance_angstrom": 2.489}, "Se": {"number": 2.863, "median_distance_angstrom": 2.445}}, "Ge": {"As": {"number": 1.667, "median_distance_angstrom": 2.485}, "Ga": {"number": 0.212, "median_distance_angstrom": 2.489}, "Ge": {"number": 0.872, "median_distance_angstrom": 2.502}, "Se": {"number": 1.045, "median_distance_angstrom": 2.451}}, "Se": {"As": {"number": 0.065, "median_distance_angstrom": 2.426}, "Ga": {"number": 1.57, "median_distance_angstrom": 2.445}, "Ge": {"number": 0.876, "median_distance_angstrom": 2.451}}}, "spectrum": {"note": "Near and below the gap it includes the defect states that so fast a quench leaves. There one cell's transition can dominate, and so coarse a mesh can exaggerate it.", "photon_energy_ev": [0.3, 0.8, 1.3, 1.8, 2.3, 2.8, 3.3, 3.8], "epsilon_2": [0.0, 3.112, 5.105, 5.926, 7.707, 9.54, 10.945, 12.385]}, "each_cells_hse06_gap_between_levels_at_gamma_ev": [0.611, 0.601, 0.672, 0.942, 0.866, 0.828], "hse06_shift_of_the_spectrum_ev": 0.336, "each_cells_refractive_index": [3.645, 3.745, 3.562, 3.6, 3.551, 3.537], "notes_on_the_results": {"why_null": "Values of youngs_modulus_gpa and reuss_lower_bound_on_youngs_modulus_gpa that aren't known to be sound are left out.", "remarks": ["Cell 1 gave no response to a field. As VASP had left it, its ε∞ was very uneven or far too large, as a level in the gap can make it, and is left out.", "Cell 2 gave no response to a field. As VASP had left it, its ε∞ was very uneven or far too large, as a level in the gap can make it, and is left out.", "Cell 3 gave no response to a field. As VASP had left it, its gap in r²SCAN is under 0.25 eV on the spectrum's finer mesh, which is too narrow for a finite field, and its response is left out.", "HSE06's highest filled and lowest empty levels at Γ may be a defect's.", "HSE06's shift is how much further apart it puts the six levels on each side of the gap, on average, than r²SCAN does.", "Tauc's line is fitted to the cells' mean r²SCAN spectrum of independent electrons, raised by HSE06's shift, where α is 100,000 to 400,000 cm⁻¹.", "The cells that have a spectrum have a mean density of 4.924 g/cm³.", "These cells' mean spectrum absorbs at the index's wavelength (α is about 30,000 cm⁻¹, before any cap), so that figure is the real part.", "The index depends on the place and the shape of its cut. With a linear ramp from 0.2 eV below the cut to 0.2 eV above it, in place of the cap, it would be 3.802."]}, "run_times": ["melt and quench on a learned NEP in LAMMPS, and an anneal on PET-MAD-S 1.6, 6 runs (97 to 103 atoms): 953 to 1,318 s each on 4 vCPUs (AMD EPYC).", "r²SCAN+rVV10 relaxation in our DFT code, 6 runs (97 to 103 atoms): 55 to 245 s each on 8 vCPUs (AMD EPYC, Intel Xeon).", "r²SCAN optical spectrum and HSE06 levels in our DFT code, 6 runs (97 to 103 atoms): 81 to 158 s each on 16 vCPUs (AMD EPYC, Intel Xeon)."]}